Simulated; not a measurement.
{"series": "Ti(N(CH3)2)2Cl2*, on the clean faces of conductors", "what_changes": "the face", "about": "These values are gathered from the members' own records, and the series may have further members that aren't given here. A pair of members is compared in the methods that have both. The methods disagree on it if two put it in opposite orders, each by more than any stated margin, and it's otherwise too close to tell if one is within that margin. Signs are counted likewise. A percentage is null where the mean size is within the margin. Agreement between methods doesn't show that they're right.", "quantities": [{"quantity": "the energy of Ti(N(CH3)2)2Cl2(g) → Ti(N(CH3)2)2Cl2*, in eV", "methods_and_checks": ["Plane-wave PAW DFT. rev-vdW-DF2 made the structures and vibrations, from starts that learned potentials proposed, and r²SCAN+rVV10, optB88-vdW and RPBE are single points on those structures. optB88-vdW is close kin to rev-vdW-DF2, so their agreement shows little, and RPBE has no dispersion, so it binds large fragments too weakly. A star marks what is adsorbed. Each fragment is alone in its cell on a clean face, where a film that grows is crowded and rough. Energies are electronic, with no zero-point energy unless they say so. Against 9 binding energies of H, O and small molecules on Ru, Rh and Ir, derived from measurements, the mean absolute error was 0.33 eV (29% of the mean size) in rev-vdW-DF2, 0.49 (43%) in r²SCAN+rVV10, 0.33 (29%) in optB88-vdW and 0.29 (25%) in RPBE. In rev-vdW-DF2, all of them were too strong. RPBE's error is mostly that of NH₃ and two alkanes, which it binds too weakly or not at all. In rev-vdW-DF2, 7 differences between them of over 0.2 eV (0.61 on average) were 25% off, and 100% had the right sign. So rev-vdW-DF2 missed our pass mark (0.2 eV and 25%, with differences under 50% off and 85% right in sign). Trends between faces are barely tested. No measured case had a halogen, a precursor or a large ligand, or was on Mo or a compound. In all 26 whole reactions that were checked against tabulated enthalpies (of metal halides, carbonyls and RuO₄), all four methods put the way from the gaseous precursor to the film too far uphill, by a mean 1.6 to 1.9 eV a molecule (47% to 57% of the mean size). Their spread doesn't show this error, and how it's shared among the steps is unknown."], "members": [{"member": "Al₃Ti(110)", "rev-vdW-DF2": -2.17, "r²SCAN+rVV10": -2.3, "optB88-vdW": -2.23, "RPBE": -0.17}, {"member": "C49-TiSi₂(021)", "note": "In DFT 1 of its 5 starts didn't stay whole, and the lowest of those became Ti(N(CH3)2)2Cl* + Cl*, so this minimum may be a high and short-lived one, whose energy is no guide to how strongly the face binds it.", "rev-vdW-DF2": -1.69, "r²SCAN+rVV10": -1.89, "optB88-vdW": -1.66, "RPBE": 0.32}, {"member": "C54-TiSi₂(111)", "rev-vdW-DF2": -1.73, "r²SCAN+rVV10": -1.84, "optB88-vdW": -1.83, "RPBE": 0.17}, {"member": "C54-TiSi₂(131)", "rev-vdW-DF2": -3.3, "r²SCAN+rVV10": -3.55, "optB88-vdW": -3.34, "RPBE": -0.91}, {"member": "TiN(100)", "rev-vdW-DF2": -3.38, "r²SCAN+rVV10": -3.93, "optB88-vdW": -3.62, "RPBE": -0.64}, {"member": "Ti₅Si₃(0001)", "note": "It has no spin in r²SCAN+rVV10, which would make the slab a stronger magnet. Its energy includes rev-vdW-DF2's change with spin less the clean slab's, of 0.00 eV.", "rev-vdW-DF2": -3.4, "r²SCAN+rVV10": -3.68, "optB88-vdW": -3.46, "RPBE": -1.18}, {"member": "γ-TiAl(110)", "rev-vdW-DF2": -2.32, "r²SCAN+rVV10": -2.51, "optB88-vdW": -2.41, "RPBE": -0.43}], "agreement": {"margin": 0.05, "all methods but RPBE": {"on_each_member's_sign": {"agree": 7, "disagree": 0}, "on_each_pair's_order": {"agree": 19, "disagree": 0, "too_close_to_tell": 2}}, "all methods": {"on_each_member's_sign": {"agree": 5, "disagree": 2}, "on_each_pair's_order": {"agree": 18, "disagree": 2, "too_close_to_tell": 1}}, "r²SCAN+rVV10 against rev-vdW-DF2": {"on_each_member's_sign": {"agree": 7, "disagree": 0}, "on_each_pair's_order": {"agree": 19, "disagree": 0, "too_close_to_tell": 2}, "mean_difference": -0.244, "mean_absolute_difference_as_percent_of_the_mean_size": 9.5, "mean_absolute_difference_in_changes_between_members_as_percent_of_their_mean_size": 17.6}, "optB88-vdW against rev-vdW-DF2": {"on_each_member's_sign": {"agree": 7, "disagree": 0}, "on_each_pair's_order": {"agree": 19, "disagree": 0, "too_close_to_tell": 2}, "mean_difference": -0.08, "mean_absolute_difference_as_percent_of_the_mean_size": 3.4, "mean_absolute_difference_in_changes_between_members_as_percent_of_their_mean_size": 10.0}, "RPBE against rev-vdW-DF2": {"on_each_member's_sign": {"agree": 5, "disagree": 2}, "on_each_pair's_order": {"agree": 18, "disagree": 1, "too_close_to_tell": 2}, "mean_difference": 2.16, "mean_absolute_difference_as_percent_of_the_mean_size": 84.2, "mean_absolute_difference_in_changes_between_members_as_percent_of_their_mean_size": 39.2}}}]}